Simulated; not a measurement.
{"formula": "Rh3Zn4", "space_group": "R-3", "property": "orbital make-up of the electronic states", "method": {"name": "r²SCAN, with Löwdin's projections of the states", "program": "our DFT code", "known_error": "In our tests on 61 crystals, our DFT code and VASP agreed within 0.05 eV on a centre and 1 point on a share nine times in ten, but another choice of orbitals often changes a share by 10 to 60% of itself, and typically moves a centre by 0.1 eV, or by 0.3 for an early metal's d and 0.7 for a metal's p."}, "notes": ["Our DFT code projects the states on free atoms' orbitals, made orthogonal by Löwdin's method, and our own script averages over energy, so counts and shares are approximate.", "A shell's centre is the mean energy of the middle 80% of its filled states, over all its element's atoms, and its marks are the means around their 10% and 90% points. Its count includes its share of the bonds, so a formally empty shell has one too.", "In our tests against measurement (in arXiv:1505.05245 and arXiv:2007.11150), r²SCAN put the d states of Zn and Cd 1.6 to 3.2 eV too high.", "Energies are from the Fermi level, and states are counted down to −12 eV, or −17 for Zn 3d. A shell may have gaps between its marks, so its centre is a mean and needn't be a level. Weight in a distant band can pull a mark far out, and the centre too.", "Densities of states are of both spins, and are converged to about 5%, except beside narrow peaks and in dips. Those at the Fermi level are averaged over about 0.1 eV, so beside a steep edge they take in its tail.", "The rest of the states lies in shells that aren't named, such as most elements' outer s, or in no orbital, as between the atoms. Most metals' empty p shells aren't projected on, so their neighbours' counts and shares take in part of that weight."], "values": {"filled_shells": {"Rh 4d": {"electrons_per_atom": 8.8, "centre_eV": -2.02, "lower_mark_eV": -4.8, "upper_mark_eV": -0.6}, "Zn 3d": {"electrons_per_atom": 10.0, "centre_eV": -6.96, "lower_mark_eV": -7.6, "upper_mark_eV": -6.2}}, "states_at_the_fermi_level_per_eV_per_atom": 0.37, "mean_states_per_eV_per_atom_in_ranges_from_the_fermi_level": {"−1.5 to 0 eV": 1.12, "−0.3 to 0 eV": 0.48, "0 to 0.3 eV": 0.25, "0 to 1.5 eV": 0.27}, "shares_at_the_fermi_level_percent": {"Rh 4d": 72, "Zn 3d": 2, "the rest": 25}, "states_at_the_fermi_level_per_eV_per_atom_of_its_element": {"Rh 4d": 0.63, "Zn 3d": 0.014}}, "structure": {"cell": {"a": 11.197, "c": 5.161}, "sites": [["Rh", "18f", 0.0478, 0.2312, 0.1812], ["Zn", "3a", 0, 0, 0], ["Zn", "3b", 0, 0, 0.5], ["Zn", "18f", 0.0502, 0.2472, 0.6759]], "relaxed_in": "r²SCAN", "starting_structure": "a calculated one from the Alexandria database"}, "ground_state": {"method": "r²SCAN", "program": "our DFT code", "energy_above_hull_meV_per_atom": 0, "magnetic_order": "none"}, "notes_on_the_results": {"notes": ["Within 1.5 eV of the Fermi level the density of states, per eV and atom and averaged over about 0.1 eV, is highest (1.82) at −0.75 eV. It stays above half of that from −2.03 to −0.48 eV, which reaches beyond those 1.5 eV. Within 1.5 eV of the Fermi level it is lowest (0.16) at +0.65 eV."]}, "run_times": {"this_property": ["Our DFT code, r²SCAN single point with density of states (14 atoms, 8×8×8 k-mesh, 15×15×15 k-mesh for the density of states): 69 s on 16 vCPUs (AMD EPYC)."]}}